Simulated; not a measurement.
{"step": "NH2* → NH* + H*", "covered_by": "NH*, 8 in the cell, or 7.9 a nm²", "face": "Rh(111)", "about": "Part of a network of reactions for the thermal atomic layer deposition of Rh on itself. The slab was cut from the crystal at rev-vdW-DF2's lattice (a = 3.811 Å), and is 6.6 Å thick, with its lowest 50% of atoms held. In rev-vdW-DF2's tests of this slab with Cl, CO and an adatom, a finer k-mesh than the energies' moved an energy of adsorption by up to 0.01 eV (0.6%), a wider cell (where the site was the same) by 0.04 eV (2.1%), and more held layers by 0.06 eV (3.0%), where the percentages are of those energies' mean size. The clean slab has no moment in rev-vdW-DF2, but r²SCAN+rVV10 has a magnetic state that is 3 meV an atom lower, which isn't used.", "method": "Plane-wave PAW DFT in our DFT code. rev-vdW-DF2 made the structures and vibrations, from starts that learned potentials proposed, and r²SCAN+rVV10, optB88-vdW and RPBE are single points on those structures. optB88-vdW is close kin to rev-vdW-DF2, so their agreement shows little. RPBE has no dispersion, so it binds large fragments too weakly, to the slab and to each other. A star marks what is adsorbed. Energies are electronic, with no zero-point energy unless they say so. PET-MAD ran with D3 dispersion. The slab is Rh64, with its lowest 32 atoms held, in a cell of 1.01 nm² by 22.5 Å, with a dipole correction. Its k-mesh is 2×2 shifted for structures and 3×3 shifted for energies, which are extrapolated from a Gaussian smearing of 0.2 eV. Each energy had a search for lower electronic states. rev-vdW-DF2's also tested for a magnet, and the other methods have spin only where it found one. In a bond or a structure the slab's atoms are marked (s) and the layer's (l), and z is from the slab's highest atom under the layer alone. Atoms count as bonded within 1.22 times the sum of their covalent radii plus 0.1 Å, and hollows of different stacking aren't told apart. Wavenumbers are with the slab held still, so by the reduced mass the stretch of a bond to one of its atoms is too low, by up to about half where that atom is much the lighter. The layer is held still too, so the stretch of a heavy atom's bond to one of its light atoms can be several times too low. The layer's copies are spectators, and whatever the equation names is added to them. Every structure has that same count, which stay whole on the slab but are arranged anew, and its energy is taken against the layer alone, as its own search arranged it, which needn't be the lowest way. What is added can squeeze the spectators into the rest of a small cell, which can cost more than on a wide face at this coverage. Only a metal atom that is added, bare or in a complex, may bond to spectators, and not if one of its ligands is their like. Any other bond to one counts as another species, and so as another step. Whether such a layer would form, or last at a process's temperature, isn't tested here. Each reactant and product is at its lowest found, in a cell of its own with the whole layer.", "the_layer_alone_in_rev-vdW-DF2": {"copies_by_their_bonds": {"N to 3 Rh": 8}}, "search": "The learned potential PET-MAD began 18 scans and 40 guesses with the bonds half made, tried tops in 112 further arrangements of the spectators, and refined the lowest. DFT tried 3 of its lowest paths, and a lower one may exist. Moves between sites, of the spectators too, are taken to be faster than the step.", "known_errors": ["Against 15 barriers of small molecules on Ru, Rh, Ir and NiAl, derived from measurements (three are those of functionals that match molecular beams, one of them RPBE), the mean absolute error was 0.41 eV (46% of the mean size) in rev-vdW-DF2, 0.50 (55%) in r²SCAN+rVV10, 0.35 (39%) in optB88-vdW and 0.16 (18%) in RPBE. On average rev-vdW-DF2 put the 7 from the gas 0.56 eV (77%) too low, the 5 splittings on the surface 0.29 eV (31%) too low and the 3 recombinations 0.28 eV (22%) too high. In rev-vdW-DF2, 29 differences between them of over 0.2 eV (0.87 on average) were 58% off, and 86% had the right sign. So rev-vdW-DF2 missed our pass mark (0.2 eV and 25%, with differences under 50% off and 85% right in sign). RPBE met it. Trends between faces are barely tested. No measured case had a halogen, a precursor or a large ligand, or was on Mo or a silicide.", "That check is of clean faces. Among spectators only two values were checked, water's binding among O on Ru and CO's barrier to burning among O on Rh (with 0.44 of a layer, against the measured 0.5), and the mean absolute error was 0.18 eV (20% of the mean size) in rev-vdW-DF2, 0.33 (37%) in r²SCAN+rVV10, 0.18 (21%) in optB88-vdW and 0.27 (30%) in RPBE. These are too few for a pass.", "A lower arrangement may exist. A fragment that is no step's reactant has seldom had such a start.", "Of 161 random states and tops on covered faces, a search twice as long from another seed found one lower by over 0.1 eV for 29 (18%), by 1.12 eV at most, and only a higher one for 25. It found one for 1 of the 2 that had none.", "In 14 random cases with no spin in the narrower cells, VASP's r²SCAN+rVV10 gave the saddles' heights over their two ends within 0.008 eV of this program's on average (1.0% of their mean size), and 0.04 eV at worst."], "outcome": "The top is a saddle that was converged on DFT's forces, with a negative curvature along its mode. DFT relaxations from its two sides gave the structures before and after it. Those could stop at 0.05 eV/Å, so either may be a shelf and no true minimum.", "top_above_the_reactants_eV": {"covered": {"rev-vdW-DF2": 1.44, "r²SCAN+rVV10": 1.44, "optB88-vdW": 1.53, "RPBE": 1.58, "range": "0.14 eV, 9% of their mean size (0.09 eV without RPBE)"}, "clean": {"rev-vdW-DF2": 0.91, "r²SCAN+rVV10": 0.91, "optB88-vdW": 0.98, "RPBE": 1.01}}, "top_above_the_products_eV": {"covered": {"rev-vdW-DF2": 0.85, "r²SCAN+rVV10": 0.95, "optB88-vdW": 0.84, "RPBE": 0.78, "range": "0.17 eV, 20% of their mean size (0.11 eV without RPBE)"}, "clean": {"rev-vdW-DF2": 1.19, "r²SCAN+rVV10": 1.26, "optB88-vdW": 1.19, "RPBE": 1.2}}, "reaction_energy_eV": {"covered": {"rev-vdW-DF2": 0.58, "r²SCAN+rVV10": 0.49, "optB88-vdW": 0.69, "RPBE": 0.8, "range": "0.31 eV, 48% of their mean size (0.20 eV without RPBE)", "signs": "agree"}, "clean": {"rev-vdW-DF2": -0.28, "r²SCAN+rVV10": -0.34, "optB88-vdW": -0.22, "RPBE": -0.19}}, "rise_of_the_top_from_the_clean_face_eV": {"rev-vdW-DF2": 1.55, "r²SCAN+rVV10": 1.51, "optB88-vdW": 1.59, "RPBE": 1.8, "range": "0.29 eV, 18% of their mean size (0.08 eV without RPBE)", "signs": "agree"}, "rates": {"about": "By transition-state theory, at kT/h over the highest in free energy of the top and the two sides, with no tunnelling, diffusion or count of equivalent paths. Where two fragments meet, a constant is per site, and is to be multiplied by both coverages. The adsorbate's atoms vibrate harmonically on a rigid slab, with imaginary modes and those under 50 cm⁻¹ raised to that, which understates the entropy of what is loosely bound. They leave out the layer's own vibrations and the entropy of its arrangements.", "°C": [200, 300, 400], "forward": {"rev-vdW-DF2_zero_point_change_to_the_top_eV": -0.17, "rev-vdW-DF2_prefactor_over_the_top_at_300_°C_per_s": "7.6e+12", "log10_rate_constant_per_s": {"rev-vdW-DF2": [-0.7, 1.7, 3.4], "r²SCAN+rVV10": [-0.7, 1.7, 3.4], "optB88-vdW": [-1.6, 0.9, 2.8], "RPBE": [-2.2, 0.5, 2.4], "range": [1.5, 1.2, 1.0], "range_without_RPBE": [0.9, 0.8, 0.6]}}, "backward": {"rev-vdW-DF2_zero_point_change_to_the_top_eV": -0.04, "rev-vdW-DF2_prefactor_over_the_top_at_300_°C_per_s": "1.7e+13", "log10_rate_constant_per_s": {"rev-vdW-DF2": [4.5, 6.1, 7.2], "r²SCAN+rVV10": [3.4, 5.2, 6.5], "optB88-vdW": [4.6, 6.2, 7.3], "RPBE": [5.2, 6.7, 7.7], "range": [1.8, 1.5, 1.2], "range_without_RPBE": [1.2, 1.0, 0.8]}}}, "in_rev-vdW-DF2": {"apart": {"NH2*": "N to 2 Rh", "H*": "H to 3 Rh", "NH*": "N to 3 Rh"}, "along_the_path": {"before": {"eV_against_the_top_on_the_structures_mesh": -1.07, "parting_N1–H2_Å": 1.02, "bonded": "N to 2 Rh"}, "top": {"eV_against_the_top_on_the_structures_mesh": 0.0, "parting_N1–H2_Å": 1.42, "bonded": "N to 3 Rh; H to 1 Rh"}, "after": {"eV_against_the_top_on_the_structures_mesh": -0.67, "parting_N1–H2_Å": 2.28, "bonded": "N to 3 Rh; H to 1 Rh"}}, "at_the_top": {"bonds_to_the_slab_Å": {"N1–Rh(s)": [1.98, 2.01, 2.1], "H2–Rh(s)": [1.65]}, "own_bonds_Å": {"N1–H3": 1.03}, "bader_charge_e": -0.42, "bader_charges_e": {"N1": -0.86, "H2": 0.09, "H3": 0.35}, "work_function_eV": {"the_layer_alone": 2.96, "with_it": 2.74}, "wavenumbers_cm-1": "1079i 350 369 461 547 679 994 1792 3308", "to_the_nearest_spectators_Å": ["N1–N(l) 2.73", "N1–N(l) 3.07", "H2–N(l) 3.22"], "structure_Å": "N1 0.00 0.00 1.20; H2 -0.14 -1.38 1.48; H3 0.04 0.24 2.19; Rh(s) 1.29 0.79 -0.09; Rh(s) -1.39 0.79 -0.03; Rh(s) -0.09 -1.60 -0.16; N(l) -2.72 -0.09 1.13; N(l) 2.58 1.65 1.14; N(l) 2.61 -3.02 1.16"}}, "run_times": ["a search for a fragment's layers with the learned potential PET-MAD (104 atoms): 1,187 s on 16 vCPUs (AMD EPYC).", "anneals by molecular dynamics, and relaxations with a learned potential, and not DFT (80 atoms): 91 s on one shared H100.", "relaxations with a learned potential, and not DFT (80 atoms): 1 s on one shared H100.", "rev-vdW-DF2 relaxation of a slab in our DFT code, 4 runs (80 atoms): 41 to 43 s each on 16 vCPUs (AMD EPYC).", "rev-vdW-DF2 single point on a slab in our DFT code, with a search for lower electronic states, 3 runs (80 to 83 atoms): 20 to 226 s each on 16 vCPUs (AMD EPYC).", "a search for a fragment's poses with the learned potential PET-MAD (67 atoms): 59 s on 16 vCPUs (AMD EPYC).", "a search for a step's saddles with the learned potential PET-MAD, 2 runs (67 to 83 atoms): 676 to 774 s each on 16 vCPUs (AMD EPYC).", "a search for a fragment's poses among spectators with the learned potential PET-MAD (83 atoms): 144 s on 16 vCPUs (AMD EPYC).", "rev-vdW-DF2 search for a saddle and its ends in our DFT code, with the learned potential PET-MAD choosing the steps (83 atoms): 429 s on 16 vCPUs (AMD EPYC).", "r²SCAN+rVV10 single point on a slab in our DFT code, with a search for lower electronic states, 2 runs (80 to 83 atoms): 98 to 142 s each on 16 vCPUs (AMD EPYC).", "optB88-vdW single point on a slab in our DFT code, with a search for lower electronic states, 2 runs (80 to 83 atoms): 36 to 51 s each on 16 vCPUs (AMD EPYC).", "RPBE single point on a slab in our DFT code, with a search for lower electronic states, 2 runs (80 to 83 atoms): 30 to 33 s each on 16 vCPUs (AMD EPYC).", "rev-vdW-DF2 force constants of an adsorbate by finite differences in our DFT code (83 atoms): 191 s on 16 vCPUs (AMD EPYC)."]}